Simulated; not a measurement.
{"material": "amorphous HfSiO₄", "defect": "Sc in place of Hf", "method": "These results are calculated by density functional theory, in the hybrid HSE06 unless a key names another functional. The film is modelled by 6 periodic cells, with no surface, which were chosen from 8 for a low energy, a wide gap and few dangling bonds. First the learned potential PET-MAD-S 1.6 quenched them from the melt at about 70 K/ps, with springs to keep hot anions from pairing. r²SCAN then aged each by keeping whichever of over 100 local disturbances lowered it, and r²SCAN+rVV10 relaxed it to zero stress. Plain r²SCAN then relaxed its atoms once more. Each site is a random Hf atom of a cell. The film only relaxes about the defect, and isn't melted or annealed with it, so an impurity that was there during growth may be bonded otherwise. Our plane-wave PAW DFT code relaxed each charge at fixed volume and spin, first in r²SCAN (500 eV) from distorted starts and from the neighbouring charges' structures, and then in HSE06 (450 eV) from the best of those, at Γ. Spin–orbit coupling and zero-point motion are left out. Charged cells have Kumagai and Oba's correction, and vertical levels that of Gake et al., both in our own code, with the film's dielectric constants from perturbation theory in r²SCAN, at Γ in one to three of its cells.", "known_error": "In our tests, mostly on vacancies, H and main-group guests in oxides and nitrides, a site's thermodynamic level in HSE06 moved by 0.05 eV in VASP at the same structures (root mean square), by 0.2 in a cell four times as large, and by 0.2 with 60% more starts, which moved a mean of six sites by 0.1. Most hardly moved, and a few by 1 eV or more. Those starts moved HSE06's vertical levels by 0.4 eV, and formation energies in both HSE06 and r²SCAN by 0.2, apart from two sites in Si₃N₄. Where we compared them, HSE06's gaps of such cells lay from about 1.5 eV under measured ones (SiO₂ and AlN) to about 1 over (Nb₂O₅), so whether a level near an edge is in a real film's gap isn't settled.", "check_against_measurements": "In HSE06, eleven vertical levels in amorphous oxides were 0.9 eV from measured absorption, photoemission and detrapping energies (root mean square), which misses our bar of 0.6, though an absorption also has the attraction that these leave out. The error in a change was 1.2 eV, against 2.1 for predicting none. HSE06's thermodynamic levels in two silicate glasses failed against redox potentials in melts: under 80% of pairs were in order, and changes were worse than predicting none. A melt compensates each charge and these cells don't, and the errors follow the defect's charge, by about 1 eV for each unit.", "definitions": "A level is the Fermi level at which two relaxed charges are equal in energy, whatever barrier lies between them. A vertical level keeps the atoms of its first charge, and has no attraction between electron and hole. Each method's edges are its own highest filled and lowest empty levels of the same cell with nothing added. They can be tail states, and they and the film's own traps can lie on the miscoordinated atoms that a fast quench leaves. U is the level at which a charge gains an electron less that at which it loses one. It is given only at sites where every carrier is on or beside the defect, and the spin on the Sc changes in both steps with no bond between anions made or broken, so its mean needn't be the difference of the mean levels. A carrier counts as spread if under about half of it lies in a sphere of 15 atoms' volume. So small a cell can't hold a shallow, hydrogen-like state. A state with no unpaired electron is spin-restricted. Each method has its own state of each charge, which is the lowest that it found, except that one with a spread carrier has to be 0.7 eV lower to count, and one with a carrier trapped elsewhere 0.5 eV. Charges that weren't tried can be lower, as the film itself can trap further carriers. A bond is any contact within 0.45 Å of the covalent radii's sum that no third atom bridges at over 80°. Formation energies have the Fermi level at the method's own valence edge, and exchange atoms with hcp Sc and hcp Hf. They leave out what the glass itself gained, where undoing the defect shows a gain. If the Sc held all the change, its formal valence would be the charge plus 4.", "charges_tried": ["0", "−1"], "sites": 6, "levels": [{"charges": "0/−1", "above_valence_edge_in_hse06_ev": {"mean": 1.14, "standard_deviation": 0.21, "sites": 6}, "below_conduction_edge_in_hse06_ev": {"mean": 4.8, "standard_deviation": 0.22, "sites": 6}, "above_valence_edge_by_site_in_hse06_ev": [1.12, 1.25, 0.94, 1.24, 1.44, 0.87], "above_valence_edge_where_all_carriers_are_on_or_beside_the_defect_in_hse06_ev": {"mean": 1.12, "standard_deviation": 0.23, "sites": 5}, "above_valence_edge_in_r2scan_ev": {"mean": 0.45, "standard_deviation": 0.18, "sites": 6}, "notes_on_hse06": ["At 5 of the 6 sites the spin changes on the atoms beside the Sc, and hardly on the Sc itself.", "At 1 of the 6 sites a carrier lies mainly on the film's atoms beyond the defect's first neighbours at charge 0, in a trap that the film has anyway or that the defect made."]}], "vertical_levels": [{"from_charge": "0", "to_charge": "−1", "above_valence_edge_in_hse06_ev": {"mean": 2.77, "standard_deviation": 0.38, "sites": 5}, "below_conduction_edge_in_hse06_ev": {"mean": 3.17, "standard_deviation": 0.39, "sites": 5}, "above_valence_edge_by_site_in_hse06_ev": [2.7, 3.04, 2.29, null, 3.24, 2.59], "notes_on_hse06": ["At 1 of the 6 sites there is no value, as a carrier lay away from the defect, the orbital nearest the gap wasn't the defect's, the changed state wasn't found on it, or a calculation failed. The mean leaves such sites out."]}, {"from_charge": "−1", "to_charge": "0", "above_valence_edge_in_hse06_ev": {"mean": 0.1, "sites": 1}, "below_conduction_edge_in_hse06_ev": {"mean": 5.82, "sites": 1}, "above_valence_edge_by_site_in_hse06_ev": [null, null, null, null, 0.1, null], "notes_on_hse06": ["At 5 of the 6 sites there is no value, as a carrier lay away from the defect, the orbital nearest the gap wasn't the defect's, the changed state wasn't found on it, or a calculation failed. The mean leaves such sites out."]}], "states_in_hse06": [{"charge": "0", "sites_by_where_its_carriers_lie": {"on or beside the defect": 5, "some trapped elsewhere in the film": 1}, "sites_where_it_is_the_lowest_of_the_charges_tried_somewhere_in_the_gap": 6, "sites_by_unpaired_electrons": {"1": 6}, "sites_by_element_with_most_spin": {"O": 6}, "the_guests_spin_and_bonds_are_of": "the 5 of these sites with no carrier elsewhere", "spin_on_the_added_Sc_where_the_state_has_unpaired_electrons": {"mean": -0.01, "standard_deviation": 0.0, "sites": 5}, "bonds_of_the_added_Sc": {"O": {"mean_number": 5.8, "mean_length_angstrom": 2.12}}, "formation_energy_in_r2scan_ev": {"mean": 2.54, "standard_deviation": 0.35, "sites": 6}}, {"charge": "−1", "sites_where_it_is_the_lowest_of_the_charges_tried_somewhere_in_the_gap": 6, "sites_by_unpaired_electrons": {"0": 6}, "bonds_of_the_added_Sc": {"O": {"mean_number": 6.2, "mean_length_angstrom": 2.15}}, "formation_energy_in_r2scan_ev": {"mean": 2.99, "standard_deviation": 0.36, "sites": 6}}], "film": {"cells": 6, "atoms_in_a_cell": {"Hf": 18, "O": 72, "Si": 18}, "atoms_of_all_its_cells_by_number_of_bonds_in_r2scan": {"Hf": {"5": 20, "6": 59, "7": 25, "8": 4}, "O": {"2": 219, "3": 196, "4": 17}, "Si": {"4": 107, "5": 1}}, "density_in_r2scan_rvv10_g_per_cm3": 5.42, "static_dielectric_constant_in_r2scan": 9.19, "electronic_dielectric_constant_in_r2scan": 3.09, "gap_in_hse06_ev": 5.94, "gap_in_r2scan_ev": 4.77, "cells_found_to_trap_one_hole_stably_with_nothing_added_in_hse06": "6 of 6", "level_of_that_hole_above_valence_edge_in_hse06_ev": {"mean": 0.82, "standard_deviation": 0.19, "sites": 6}, "cells_found_to_trap_one_electron_stably_with_nothing_added_in_hse06": "6 of 6", "level_of_that_electron_above_valence_edge_in_hse06_ev": {"mean": 5.36, "standard_deviation": 0.13, "sites": 6}}, "run_times": ["a batch of r²SCAN relaxations in our DFT code, 43 runs (108 atoms): 13 to 719 s each on 16 vCPUs (AMD EPYC, Intel Xeon).", "a batch of HSE06 relaxations in our DFT code, 24 runs (108 atoms): 45 to 1,033 s each on 16 vCPUs (AMD EPYC).", "a batch of HSE06 single points in our DFT code, 5 runs (108 atoms): 41 to 190 s each on 16 vCPUs (AMD EPYC)."]}